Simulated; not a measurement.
{"formula": "LiTlHPO3", "space_group": "C2", "property": "point defect", "of": {"defect": "Cl on O's site", "site": ["O", "4c", 0.1494, 0.5633, 0.5871]}, "method": {"name": "r²SCAN+rVV10 supercell at one k-point, searched from several starting structures in PBEsol, relaxed in VASP, given its energies by single points in our DFT code, corrected for its size, and set against HSE06's band edges", "program": "VASP 6.6.1 for the supercells' structures, with our DFT code for their energies, our DFT code for the band edges and the permittivity, and pydefect 0.10.1 for the correction", "known_error": "Twenty donors' levels were 0.15 eV from measured ones on average, but the seven deeper than 0.1 eV were 0.4 off and the worst 1.4; formation energies were 0.5 eV off for Schottky and Frenkel pairs, nearly all in halides, and a like calculation of neutral oxygen vacancies was 0.8 eV off. All those tests but the oxygen vacancies' had VASP's energies for the supercells, and not our DFT code's. The cells weren't relaxed again in our DFT code, which would usually change the energies only slightly. A capture's relaxation and emission peak are more sensitive to that."}, "notes": ["Charges from +3 to −1 were calculated, in a supercell of 84 atoms whose images lie 10.6 Å apart. There, at one mean-value k-point, away from Γ, VASP relaxed 17 defect structures with PBEsol, and then, with r²SCAN+rVV10, the best at each charge that the defect held. A relaxation stops, often at its first step in the second functional, once it is predicted to gain under 4 meV more in the first or 8 meV in the second, and that gain is counted. One that runs out of steps may have up to 50 meV left. The size correction (after Kumagai and Oba) uses a static permittivity of 9.6 to 13.7 by axis. Of three sites it is on the one that is lowest at a charge of +1, by 0.06 and 0.24 eV in PBEsol. Its other charges were started only there, and on another site its levels may differ.", "Only the nearest neighbours are listed, so longer bonds may be left out. In such a compound of Tl, HSE06's gap may be too wide as well as too narrow, and the levels' depths err with it. The edges' error also passes into the formation energies of charged states, and of those with a shallow or localised carrier.", "The remaining notes are on the crystal's structure and ground state.", "The gap in r²SCAN+rVV10 is typically 20 to 30% too narrow, by our tests.", "With spin–orbit coupling a gap in r²SCAN+rVV10 is usually too narrow, so it needn't be nearer the real one than the gap without."], "values": {"host_band_gap_eV": 5.14, "stable_charges": [1, -1], "transition_levels": [{"charges": "+1/-1", "above_valence_band_eV": 3.21, "below_conduction_band_eV": 1.93}], "formation_energy_with_fermi_level_at_valence_band_top_eV": {"+1": -0.68, "0": 2.81, "-1": 5.74}, "formation_energy_with_fermi_level_in_mid_gap_eV": 1.89, "growth_for_these_energies": {"chemical_potentials_from_elements_at_0_K_eV": {"Cl": -2.39, "O": -3.35}, "in_equilibrium_with": ["solid PH₃ from our own calculations", "solid Tl₃PO₄ from the Materials Project", "solid TlH₂PO₄ from the Materials Project", "solid TlCl from the Materials Project", "solid TlP₂ (structure by analogy)"]}, "capture_of_a_carrier": {"charge_before": -1, "captures": "hole", "zero_phonon_line_eV": 2.93, "relaxation_energy_eV": 1.04, "mean_phonon_energy_meV": null, "huang_rhys_factor": null, "classical_barrier_to_nonradiative_capture_eV": null, "emission_peak_if_radiative_eV": 1.89, "emission_width_at_300_K_eV": 0.68}}, "structure": {"cell": {"a": 14.194, "b": 5.006, "c": 5.317, "beta": 90.73}, "sites": [["Li", "4c", 0.2483, 0, 0.1843], ["Tl", "4c", 0.0891, 0.0319, 0.7497], ["H", "4c", 0.0568, 0.6013, 0.2177], ["P", "4c", 0.1429, 0.4919, 0.3083], ["O", "4c", 0.1362, 0.1904, 0.268], ["O", "4c", 0.1494, 0.5633, 0.5871], ["O", "4c", 0.2202, 0.6218, 0.1512]], "relaxed_in": "r²SCAN+rVV10", "starting_structure": "a measured one from the Crystallography Open Database"}, "ground_state": {"method": "r²SCAN+rVV10", "program": "our DFT code", "energy_above_hull_meV_per_atom": 1, "magnetic_order": "none"}, "notes_on_the_results": {"notes": ["Aligned by the mean electrostatic potential, HSE06's valence-band top lies 0.41 eV below r²SCAN+rVV10's, and its conduction-band bottom 0.25 eV above r²SCAN+rVV10's, whose gap is 4.47 eV with the supercell's settings. These values leave out spin–orbit coupling, which narrows the ground state's gap by 0.39 eV. Unless it is said below, a deep level stays put while those edges move, so its depth changes by that edge's shift.", "The formation energies and levels are from single points in our DFT code with r²SCAN+rVV10, at the same k-point, on the structures that VASP relaxed: the perfect cell's and the defect's at charges of +1, 0 and −1. The elements' energies are our DFT code's too, as the chemical potentials are. The structures, the spins, the orbitals that decide which states count and the relaxation that follows a capture are VASP's. So are r²SCAN's own gap and band edges above, and the energy by which the perfect crystal traps a carrier, which therefore compares only roughly with the energies here.", "The level (+1/−1) takes more than one electron at once (negative U), and there the charge 0 lies 0.28 eV higher.", "At a charge of +1, it has 1 P at 2.06 Å and 1 Li at 2.46 Å, where O had 1 P at 1.53 Å and 1 Li at 1.91 Å, and lies 0.4 Å off the site, and one Tl atom has moved 0.7 Å away from the defect's site. At a charge of −1, it has 1 Li at 2.27 Å, 3 H at 2.50 to 2.73 Å and 1 Tl at 2.76 Å, where O had 1 P at 1.53 Å, 1 Li at 1.91 Å, 1 H at 2.36 Å and 1 Tl at 2.65 Å (of which 1 P is now 3.15 Å away), and lies 0.8 Å off the site, and one P atom has moved 1.1 Å away from the defect's site.", "By these energies the crystal can't form from H₂ and O₂ at 1000 K and 1 bar (−0.71 eV for H and −1.10 eV for O), so the growth that needs the least of those gases is taken, whether or not it is the best.", "At a charge of −1 the defect can capture a hole from the valence-band top, which frees 2.93 eV. The atoms then rearrange, by 6.6 amu^½ Å in mass-weighted distance, and give 1.04 eV to phonons, so the emission peaks at 1.89 eV. Of that relaxation, 0.34 eV is the correction for the cell's size, mostly for the ions' polarisation beyond it. The motion and its forces are only those within the cell. An atom moves by 1.5 Å or more, so that distance is too long if a like site lies nearer. By the forces that set off that motion, the phonons' mean energy is 71 meV, and so the Huang–Rhys factor is 15. That makes the band 0.64 eV wide at half its height in the cold, and 0.68 eV at 300 K. The two states' parabolas cross 0.85 eV up, which is the classical barrier to capture without light. Any error in HSE06's gap passes into these energies. This capture is at the level (0/−1), 2.93 eV above the valence-band top and 2.21 eV below the conduction-band bottom. That isn't among the levels above, since the state at a charge of 0 misses being stable by 0.28 eV where it comes nearest. In that state, with one unpaired electron and 43% of the atoms' spin on one P, it has 1 Li at 2.29 Å, 1 P at 2.62 Å and 1 H at 2.67 Å, where O had 1 P at 1.53 Å and 1 Li at 1.91 Å, and lies 0.7 Å off the site, and one H atom has moved 1.4 Å away from the defect's site. One pair of parabolas doesn't describe so long a move, so the phonons' energy, the Huang–Rhys factor and the barrier can't be trusted. The hole is taken from its band's edge, though by this method it first traps itself in this crystal, by 0.78 eV, which would lower the zero-phonon line by as much. In our tests in GaN, this method's emission peaks were 0.15 to 0.9 eV too low.", "With the Fermi level less than 0.68 eV above the valence-band top its energy is below zero, so it would form until it had pushed the Fermi level back. The supercell's shape and volume were held, and the strain around this Cl reaches its images, so the formation energies may be too high or too low."]}, "run_times": {"this_property": ["Our DFT code, r²SCAN single point, 2 runs (14 atoms): 11 s (60 k-points) and 19 s (192 k-points) on 4 vCPUs (AMD EPYC).", "Our DFT code, r²SCAN single point with band energies, 2 runs (14 atoms, 60 k-points): 8 s (bands at 68 k-points) and 11 s (bands at 110 k-points) on 16 vCPUs (AMD EPYC).", "Our DFT code, HSE06 single point with band energies (14 atoms, 36 k-points, bands at 7 k-points): 58 s on 16 vCPUs (Intel Xeon).", "Our DFT code, r²SCAN single point with band energies (14 atoms, 100 k-points, bands at 4 k-points): 15 s on 4 vCPUs (Intel Xeon).", "Our DFT code, r²SCAN DFPT Γ-point phonons, permittivity and Born charges with their ground state (14 atoms, 60 k-points, further k-points of its own for the field's response): 39 s on 16 vCPUs (Intel Xeon).", "pydefect, finite-size charge corrections, 17 runs: 2 to 3 s each on 4 vCPUs, summing to 44 s.", "Our DFT code, r²SCAN+rVV10 single point, 4 runs (84 atoms, 1 k-point): from 52 s (charged cell) to 61 s (spin-polarised) on 4 vCPUs (Intel Xeon), summing to 3.8 min.", "Our DFT code, r²SCAN+rVV10 single point with band energies (14 atoms, 100 k-points, bands at 4 k-points): 29 s on 4 vCPUs (Intel Xeon).", "Its runs, timed or not, include those on the perfect crystal, and any on an element, but not those behind its hull of competing phases."]}}